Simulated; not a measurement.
{"formula": "Ni10GaB3", "space_group": "Fm-3m", "property": "optical response and colour of a metal", "method": {"name": "r²SCAN", "program": "dft", "known_error": "In our tests on 21 metals, its reflectance near 633 nm missed the measured one by 4 percentage points in the median, but by 19 to 28 in copper, TiN and AuAl₂, and in an earlier test by 38 in VN."}, "notes": ["The spectrum is that of independent particles, without local fields or spin–orbit coupling. The free electrons' damping isn't calculated, but taken as 0.1 eV. The transitions between bands are smeared by 0.1 eV, and their lifetimes, which would smooth peaks and dips, are left out.", "A reflectance is a flat surface's at normal incidence, and the colour is that of its mirror reflection in daylight. They and ε are means over polarisations. The film is free-standing and has that mean ε, and the sunlight is AM1.5G. The sphere is far smaller than the wavelength, and a value for a range is a mean over photon energy. The dip is the lowest clear local minimum from 390 to 750 nm, and its place is only rough.", "The lowest plasmon is taken as the first energy at which ε₁ rises through zero with an ε₂ under 2, or under 5 if that zero is sharp. The strongest peak of energy loss can lie far higher. Over 8 eV ε₁ often grazes zero, so the plasmon can be many eV wide, and another zero could have counted. Its energy hasn't been tested against measurement."], "values": {"unscreened_plasma_energy_of_free_electrons_eV": 2.42, "lowest_plasmon_eV": 12.95, "interband_onset_eV": null, "reflectance_percent": {"450 nm": 46, "550 nm": 56, "633 nm": 58, "650 nm": 58}, "permittivity_at_633_nm": {"ε1": -3.9, "ε2": 21}, "dip_in_reflectance": {"wavelength_nm": 430, "reflectance_percent": 45}, "interband_ε2": {"0.5 eV": 93, "0.75 eV": 67, "1 eV": 57, "1.25 eV": 38, "1.5 eV": 28, "2 eV": 20, "3 eV": 13, "5 eV": 7.4}, "plasmonic_quality_−ε1/ε2_at_633_nm": 0.19, "colour_CIELAB": {"L*": 79, "a*": -1, "b*": 9, "C*": 9}, "sunlight_absorbed_by_an_opaque_piece_percent": 39, "daylight_through_a_10_nm_film_percent": 25, "absorption_of_a_small_sphere_in_water_um2_per_um3": {"400 to 700 nm": 17, "700 to 1350 nm": 4.5}, "mean_interband_ε2_from_800_to_2500_nm": 54}, "structure": {"cell": {"a": 10.332}, "sites": [["Ni", "32f", 0.3822, 0.3822, 0.3822], ["Ni", "48h", 0, 0.1669, 0.1669], ["Ga", "8c", 0.25, 0.25, 0.25], ["B", "24e", 0.273, 0, 0]], "relaxed_in": "r²SCAN", "starting_structure": "a calculated one from the Alexandria database"}, "ground_state": {"method": "r²SCAN", "program": "dft", "energy_above_hull_meV_per_atom": 30, "magnetic_order": "none"}, "notes_on_the_results": {"notes": ["The mean ε₁ first rises through zero at 0.28 eV, but with an ε₂ of 156 that is too damped to count as a plasmon. The lowest zero that is sharp, or has little loss, is the plasmon at 12.95 eV.", "The mean ε₂ of the transitions between bands is already over 1 at 0.3 eV, the lowest energy that is looked at, so no onset is given. A clear window, in which it stays under 1 just above the plasmon, is looked for only where the plasmon lies under 5 eV.", "The absorption of a small sphere of it in water has no strong, clear peak between 0.5 and 5 eV, but rises to 63 μm² per μm³ by 5 eV. The sphere's plasmon needs ε₁ near −3.5 and a small ε₂."]}, "run_times": {"this_property": ["r²SCAN single point with independent-particle optics (28 atoms, 6×6×6 k-mesh, 399 bands, k·p interpolation between the k-points): 4.3 min on 4 vCPUs (Intel Xeon)."]}}